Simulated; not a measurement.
{"formula": "Mg2FeTeO6", "space_group": "P1", "property": "lattice thermal conductivity", "of": {"temperature_K": 300}, "method": {"name": "the phonons' Boltzmann equation with three-phonon, four-phonon and isotope scattering but none by spins, and wave-like tunnelling between branches, on forces from r²SCAN+U", "program": "The DFT code, phono3py 4.13 and FourPhonon 1.3, with our own scripts for the force constants", "known_error": "In our test of r²SCAN near 300 K on 44 crystals that are bonded in three dimensions, it lay typically 13% above single crystals' measured values and 50% above polycrystals', and one in ten was off by a factor of 2. None of those was a metal or a magnet, or held hydrogen."}, "notes": ["The crystal is taken as perfectly ordered, and any mixing of its elements on one kind of site, as in a solid solution, would usually lower the conductivity, and greatly if their masses differ widely.", "The conductivity is a mean over directions, for the perfect lattice as it is at 0 K, whether or not that survives to this temperature.", "The force constants were fitted to the forces in 142 randomly displaced supercells, with Born charges found by perturbation theory with PBEsol+U, on the crystal as relaxed in that, with a U of 3.5 eV on Fe.", "The forces are those of the antiferromagnetic state that was calculated, at 0 K. Heat that the spins carry is left out, and so is their scattering of phonons. That scattering would lower the lattice's part, above all where the spins are disordered. In our test at 300 K, MnF₂, MnO and MnTe, and NiO and Fe₂O₃ with a U, came out at 0.7 to 1.4 times their measured conductivities, but Cr₂O₃ at 3.4 times.", "The strongest bonds set the cubic forces' share, which says little of a loosely held atom.", "The carriers' medians are weighted by the heat that each mode carries, and that of the free path needn't be the product of the other two. These medians follow whichever modes still carry the heat, so more scattering can raise them.", "Branches are counted from the lowest at each wavevector.", "The phonons' mesh has 1,089 wavevectors, and a listed mode's share of the heat is that of all its equivalent wavevectors together. The modes nearest Γ also stand for the longer waves that the mesh misses, so their shares, and those of the lowest frequencies, depend on the mesh.", "Tunnelling between branches is in the conductivity, and is left out of the shares of the heat and of the medians.", "An element's sites are numbered in the order in which the structure lists them.", "The heat capacity and the diffusivity too are the vibrations' alone.", "Wavevectors q are in the reciprocal axes of the conventional cell.", "The values leave out spin–orbit coupling.", "The remaining notes are on the crystal's structure and ground state.", "In our tests on oxides, the gap in r²SCAN with a U missed measured ones by 0.5 eV on average, and was about as often too wide as too narrow.", "r²SCAN+U can choose the wrong magnetic order, or give one to a crystal that really has none."], "caution": "Some of these results are doubtful; see the notes after them.", "structure": {"cell": {"a": 5.156, "b": 5.18, "c": 5.507, "alpha": 117.1, "beta": 91.07, "gamma": 119.43}, "sites": [["Mg", "1a", 0, 0, 0], ["Mg", "1a", 0.4911, 0.9807, 0.4755], ["Fe", "1a", 0.2818, 0.5599, 0.8455], ["Te", "1a", 0.7951, 0.5859, 0.3857], ["O", "1a", 0.0569, 0.4746, 0.1795], ["O", "1a", 0.1736, 0.0466, 0.6515], ["O", "1a", 0.4223, 0.1193, 0.1815], ["O", "1a", 0.5995, 0.7678, 0.6544], ["O", "1a", 0.6901, 0.7505, 0.1725], ["O", "1a", 0.8855, 0.472, 0.6578]], "relaxed_in": "r²SCAN+U (U = 2.5 eV on Fe)", "starting_structure": "a calculated one from the Alexandria database"}, "values": {"conductivity_W_per_m_K": 7.8, "conductivity_by_axis_W_per_m_K": {"a": 8.2, "b": 7.9, "c": 7.8}, "principal_conductivities_W_per_m_K": [7.0, 7.9, 8.5], "isotopically_pure_conductivity_W_per_m_K": 7.9, "conductivity_in_100_nm_grains_W_per_m_K": 5.1, "conductivity_by_axis_within_one_100_nm_grain_W_per_m_K": {"a": 5.4, "b": 5.2, "c": 5.0}, "frequency_below_which_heat_is_carried_in_100_nm_grains_cm-1": {"50%": 96, "90%": 196}, "percent_of_heat_by_the_lowest_three_branches_in_100_nm_grains": 84, "lattice_thermal_diffusivity_mm2_per_s": 2.8, "isochoric_heat_capacity_MJ_per_m3_K": 2.84, "heat_carriers": {"median_free_path_nm": 39, "median_speed_km_per_s": 3.6, "median_lifetime_ps": 9.3, "percent_of_heat_capacity_that_carries_half_the_heat": 0.79}, "frequency_below_which_heat_is_carried_cm-1": {"50%": 79, "90%": 155}, "percent_of_heat_by_frequency_cm-1": {"0 to 50": 20, "50 to 75": 27, "75 to 100": 20, "100 to 125": 16, "125 to 150": 6, "150 to 175": 3, "175 to 200": 2, "200 to 225": 1, "225 to 250": 1, "over 250": 5}, "percent_of_heat_by_branch": {"1": 24, "2": 36, "3": 30, "4": 2, "5": 1, "6": 1, "7 to 30": 6}, "modes_that_carry_the_most_heat": [{"branch": 3, "at": "q = (0, 0, 1/9)", "equivalent_wavevectors": 2, "frequency_cm-1": 55, "speed_km_per_s": 6.7, "lifetime_ps": 42, "percent_of_heat": 3.3}, {"branch": 3, "at": "q = (1/11, 0, 0)", "equivalent_wavevectors": 2, "frequency_cm-1": 52, "speed_km_per_s": 7.2, "lifetime_ps": 32, "percent_of_heat": 2.7}, {"branch": 3, "at": "q = (0, 1/11, −1/9)", "equivalent_wavevectors": 2, "frequency_cm-1": 54, "speed_km_per_s": 6.8, "lifetime_ps": 28, "percent_of_heat": 2.3}, {"branch": 3, "at": "q = (1/11, −1/11, 0)", "equivalent_wavevectors": 2, "frequency_cm-1": 50, "speed_km_per_s": 6.9, "lifetime_ps": 28, "percent_of_heat": 2.2}, {"branch": 2, "at": "q = (1/11, −1/11, 1/9)", "equivalent_wavevectors": 2, "frequency_cm-1": 36, "speed_km_per_s": 3.9, "lifetime_ps": 76, "percent_of_heat": 1.8}, {"branch": 1, "at": "q = (0, 1/11, 0)", "equivalent_wavevectors": 2, "frequency_cm-1": 28, "speed_km_per_s": 3.9, "lifetime_ps": 74, "percent_of_heat": 1.8}, {"branch": 2, "at": "q = (1/11, 0, −1/9)", "equivalent_wavevectors": 2, "frequency_cm-1": 35, "speed_km_per_s": 3.9, "lifetime_ps": 68, "percent_of_heat": 1.6}, {"branch": 2, "at": "q = (0, 1/11, 0)", "equivalent_wavevectors": 2, "frequency_cm-1": 32, "speed_km_per_s": 3.8, "lifetime_ps": 61, "percent_of_heat": 1.4}], "heat_capacity_weighted_anharmonic_linewidth_percent_of_frequency": 1.5, "cubic_forces_at_classical_thermal_displacements_percent_of_harmonic": 15, "four_phonon_percent_of_heat_carrying_phonons_scattering": 4, "tunnelling_percent_of_conductivity": 3}, "ground_state": {"method": "r²SCAN+U", "program": "dft", "energy_above_hull_meV_per_atom": 61, "magnetic_order": "antiferromagnetic"}, "notes_on_the_results": {"notes": ["Those differ slightly, which adds to the error of any difference between the runs, and can by itself fail a check.", "The direction of the lowest principal value lies 32° from the normal to a and b.", "The conductivity would be 5% higher without four-phonon scattering, and 1% lower in the relaxation-time approximation.", "Our own correction for the longest sound waves, which phono3py's mesh samples poorly, gives 13% of the conductivity.", "The grains' walls are taken to scatter every phonon. The conductivity in grains includes 0.25 W/(m K) of tunnelling, which was calculated again with the walls' scattering added to the modes' widths. The values by axis within one grain include tunnelling.", "Tunnelling isn't calculated again for the mean values without four-phonon scattering and with one isotope of each element, but is held at 0.25 W/(m K).", "By the fitted force constants, the lowest optical mode at Γ is 160 cm⁻¹, with 65% of its kinetic energy on Fe, 13% on Mg, 11% on Te and 11% on O; and the lowest mode of the waves that double the cell, at q = (0, 0, 1/2), is 90 cm⁻¹, with 53% of its kinetic energy on Te, 30% on O and 15% on Mg (10% on Mg2). A mode can be low because its atoms are heavy, so these shares needn't show which atom is held most loosely.", "A separate calculation of its harmonic spectrum, by frozen waves, found no imaginary mode at its own wavevectors."]}, "run_times": {"this_property": ["Drawing of randomly displaced supercells: 4 s on 4 vCPUs (AMD EPYC).", "r²SCAN+U single point, 144 runs (spin-polarised): from 35 s (60 atoms, 12 k-points) to 9.8 min (100 atoms, 2×2×2 k-mesh) on 16 vCPUs, summing to 5.6 h.", "r²SCAN+U single point (60 atoms, 12 k-points, spin-polarised): 16 min on 16 vCPUs (AMD EPYC).", "r²SCAN+U single point (100 atoms, 8 k-points, spin-polarised): 20 min on 32 vCPUs (AMD EPYC).", "r²SCAN+U single point, with its SCF unconverged (100 atoms, 8 k-points, spin-polarised): 18 min on 16 vCPUs (AMD EPYC).", "PBEsol+U single point, 4 runs (20 atoms, spin-polarised): from 7 s (24 k-points, light settings) to 32 s (48 k-points) on 4 vCPUs (AMD EPYC), summing to 64 s.", "PBEsol+U single point (20 atoms, 192 k-points, spin-polarised): 27 s on 16 vCPUs (AMD EPYC).", "PBEsol+U search for the lowest filling of the orbitals, 2 runs (20 atoms, 12 k-points, spin-polarised, light settings): 6 to 9 s each on 4 vCPUs (AMD EPYC).", "PBEsol+U relaxation (20 atoms, 48 k-points, spin-polarised, 6 steps): 21 s on 16 vCPUs (AMD EPYC).", "PBEsol+U single point with band energies, 2 runs (20 atoms, 192 k-points, spin-polarised): 29 s (bands at 31 k-points) and 55 s (bands at 153 k-points) on 16 vCPUs (AMD EPYC).", "PBEsol+U DFPT permittivity and Born charges with their ground state (20 atoms, 108 k-points, 144-point k-mesh for the field's response in a reduced basis, spin-polarised): 6.6 min on 16 vCPUs (AMD EPYC).", "phono3py and FourPhonon, phonon Boltzmann transport with three-phonon scattering and randomly sampled four-phonon processes, after a fit of force constants to given forces (10 atoms, 1,089 three-phonon q-points): 15 min on 16 vCPUs (Intel Xeon).", "Together these used 115 vCPU-hours."]}}